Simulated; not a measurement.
{"formula": "La2Zn3InAl4", "space_group": "P-4m2", "property": "electric field gradients and quadrupole couplings", "method": {"name": "r²SCAN", "program": "dft", "known_error": "In our tests on 74 crystals, 83 quadrupole couplings of various elements lay typically 10% from the measured ones, and within 25% four times in five, though small ones can be far off."}, "notes": ["The gradients are for atoms at rest. Vzz is the tensor's principal value of largest size. A coupling is the size of eQVzz/h, for the isotope's tabulated quadrupole moment Q (Stone, IAEA, INDC(NDS)-0833, 2021). A site's number counts its element's sites in the structure's order.", "Spin–orbit coupling is left out, which can move the gradients at and beside In. In our tests it moved some heavy elements' by next to nothing, and Bi's in Bi₂Se₃ by over half."], "caution": "Some of these results are doubtful; see the notes after them.", "values": {"sites": {"La": {"Vzz_1e21_V_per_m2": 5.7, "asymmetry": 0.32, "isotope": "139La", "quadrupole_coupling_size_MHz": 28.4, "highest_NQR_line_MHz": 6.02}, "Zn1": {"Vzz_1e21_V_per_m2": -4.23, "asymmetry": 0.0, "isotope": "67Zn", "quadrupole_coupling_size_MHz": 12.5, "highest_NQR_line_MHz": 3.75}, "Zn2": {"Vzz_1e21_V_per_m2": null}, "In": {"Vzz_1e21_V_per_m2": -9.15, "asymmetry": 0.0, "isotope": "115In", "quadrupole_coupling_size_MHz": 171, "highest_NQR_line_MHz": 28.5}, "Al1": {"Vzz_1e21_V_per_m2": -1.96, "asymmetry": 0.0, "Vzz_axis": "along c", "isotope": "27Al", "quadrupole_coupling_size_MHz": 6.94, "highest_NQR_line_MHz": 2.08}, "Al2": {"Vzz_1e21_V_per_m2": -2.09, "asymmetry": 0.0, "Vzz_axis": "along c", "isotope": "27Al", "quadrupole_coupling_size_MHz": 7.39, "highest_NQR_line_MHz": 2.22}, "Al3": {"Vzz_1e21_V_per_m2": -0.52, "asymmetry": 0.22, "Vzz_axis": "along c (towards a neighbouring Zn)", "isotope": "27Al", "quadrupole_coupling_size_MHz": 1.86, "highest_NQR_line_MHz": 0.553}}}, "structure": {"cell": {"a": 4.336, "c": 11.038}, "sites": [["La", "2g", 0, 0.5, 0.2551], ["Zn", "1a", 0, 0, 0], ["Zn", "2g", 0, 0.5, 0.6304], ["In", "1b", 0.5, 0.5, 0], ["Al", "1c", 0.5, 0.5, 0.5], ["Al", "1d", 0, 0, 0.5], ["Al", "2g", 0, 0.5, 0.8543]], "relaxed_in": "r²SCAN", "starting_structure": "a calculated one from the Alexandria database"}, "ground_state": {"method": "r²SCAN", "program": "dft", "energy_above_hull_meV_per_atom": 24, "magnetic_order": "none"}, "notes_on_the_results": {"notes": ["In 10²¹ V/m², Vzz comes out as −0.15 (asymmetry 0.49) at Zn2. That isn't given as a value, since it changes much with the k-points.", "By Löwdin's projections, Al1's p orbital along the axis of Vzz holds 1.01 electrons, and the two across it 0.82 each on average; Al2's p orbital along the axis of Vzz holds 1.01 electrons, and the two across it 0.81 each on average; Al3's p orbital along the axis of Vzz holds 0.91 electrons, and the two across it 0.85 each on average. These counts move charge from anions to cations, so they compare only between sites with like neighbours, and to about 0.03 electron. In our tests such counts followed large changes of a gradient, but not always those of about 10%.", "At La, Zn1 and In, a coarser mesh of k-points may change the gradient by up to a quarter, or by 0.04 × 10²¹ V/m² where it is small."]}, "run_times": {"this_property": ["r²SCAN single point with electric field gradients, 2 runs (10 atoms): 14 s (968 k-points) and 22 s (1,960 k-points) on 16 vCPUs (AMD EPYC).", "r²SCAN single point (10 atoms, 432 k-points): 27 s on 4 vCPUs (AMD EPYC).", "Together these used 11 vCPU-minutes."]}}